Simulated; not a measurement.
{"formula": "K2AgTaS4", "space_group": "Fddd", "property": "dielectric response", "method": {"name": "r²SCAN perturbation theory for the field, and r²SCAN+rVV10 finite displacements for the vibrations, at 0 K", "program": "dft"}, "notes": ["The indices and the reflectance, at normal incidence, hold well below the gap and above the vibrations, and the polarisability is by Clausius and Mossotti's relation. A single permittivity is a mean over directions, and the single index and the reflectance follow from the mean electronic permittivity. The principal indices are listed lowest first, and the birefringence is their spread.", "Tensors have x along a and y in the plane of a and b, and a Born tensor is that of the atom at its site's listed position, with a row for each direction of the field.", "The listed frequencies are harmonic, at Γ and transverse, with each degenerate set given once, and a negative one is imaginary. Stability away from Γ wasn't calculated.", "The values leave out spin–orbit coupling.", "The remaining notes are on the crystal's structure and ground state.", "r²SCAN+rVV10 puts Cu's and Ag's filled d levels too high, so such a compound's gap is typically 0.6 to 1.1 eV too narrow, and can close."], "values": {"static_permittivity": null, "electronic_permittivity": 4.03, "ionic_permittivity": null, "refractive_index": 2.01, "principal_refractive_indices": [1.896, 1.944, 2.17], "birefringence": 0.275, "reflectance_below_the_gap": 0.112, "electronic_polarisability_Å3_per_formula_unit": 25.9, "static_permittivity_tensor": null, "electronic_permittivity_tensor": [[4.71, 0, 0], [0, 3.78, 0], [0, 0, 3.59]], "born_charges_e": [{"site": "K", "mean": 1.24, "tensor": [[1.15, 0.02, 0], [0.08, 1.31, 0], [0, 0, 1.24]]}, {"site": "Ag", "mean": 0.42, "tensor": [[0.3, 0, 0], [0, 0.46, 0], [0, 0, 0.49]]}, {"site": "Ta", "mean": 2.38, "tensor": [[3.58, 0, 0], [0, 2.0, 0], [0, 0, 1.57]]}, {"site": "S", "mean": -1.32, "tensor": [[-1.55, 0.79, -0.64], [0.39, -1.27, 0.68], [-0.26, 0.56, -1.14]]}], "infrared_active_frequencies_cm-1": [51, 56, 58, 71, 72, 105, 106, 113, 141, 154, 154, 193, 199, 240, 400, 406, 413], "permittivity_that_each_adds": null, "other_optical_frequencies_cm-1": [-25, 27, 36, 39, 47, 76, 77, 96, 108, 110, 116, 120, 123, 144, 152, 161, 179, 180, 196, 202, 240, 248, 249, 410, 419, 431, 431, 436], "highest_polar_longitudinal_frequency_cm-1": 428}, "structure": {"origin_choice": 2, "cell": {"a": 5.907, "b": 13.071, "c": 22.381}, "sites": [["K", "16g", 0.125, 0.125, 0.4434], ["Ag", "8a", 0.125, 0.125, 0.125], ["Ta", "8b", 0.125, 0.125, 0.625], ["S", "32h", 0.0889, 0.2704, 0.9343]], "relaxed_in": "r²SCAN+rVV10", "starting_structure": "a measured one from the Crystallography Open Database"}, "ground_state": {"method": "r²SCAN+rVV10", "program": "dft", "energy_above_hull_meV_per_atom": 0, "magnetic_order": "none"}, "notes_on_the_results": {"notes": ["The static permittivity is too unsure to count as a result. A vibration at Γ is imaginary, at 25i cm⁻¹, so in r²SCAN+rVV10 the crystal would distort, unless zero-point motion or heat holds it. The ions' response holds only at a minimum. Moving the atoms along the vibration at 25i cm⁻¹ would lower the space group to C2/c. As calculated, the static permittivity would be 8.84 along a, 6.87 along b and 5.76 along c, with a mean of 7.16.", "The lowest optical vibration's kinetic energy is 50% K and 39% S, and the highest one's 100% S.", "The structure's symmetry forbids piezoelectricity."], "on_the_method": {"known_error": "In our tests against measurements, in r²SCAN, electronic permittivities under 5, in transition metals' compounds, were typically 10% off (4 crystals)."}}, "run_times": {"this_property": ["r²SCAN+rVV10 finite-difference Γ-point phonons with their ground state (16 atoms, 48 k-points): 95 s on 16 vCPUs (AMD EPYC).", "r²SCAN DFPT permittivity and Born charges with their ground state (16 atoms, 48 k-points, further k-points of its own for the field's response): 17 s on 16 vCPUs (AMD EPYC).", "Together these used 30 vCPU-minutes."]}}